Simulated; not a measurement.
{"formula": "MnCuAs", "space_group": "P4/nmm", "property": "Bader charges", "method": {"name": "r²SCAN, with Bader's analysis of the density", "program": "our DFT code", "known_error": "In our tests on over 100 crystals, our DFT code's and VASP's mean charges of an element differed by 0.01 e in the median, and by about 0.3 e at most, in perchlorates, where our DFT code's match a calculation with all the electrons."}, "notes": ["A Bader charge is not an oxidation state: in a salt it's usually smaller, and in an alloy it also counts how the atoms share the space.", "Our own script averages the atoms' charges, and gives any maximum of the density on a bond between two like atoms of a non-metal or metalloid to those atoms.", "Electrons between the atoms, as in an electride, count as an atom's unless the density has a maximum there.", "The remaining notes are on the crystal's structure and ground state.", "r²SCAN can give a metal moments that are too large, or that the real one lacks, and can choose the wrong order.", "r²SCAN's large moments on Mn made several metals' volumes over 5% too large in our tests."], "structure": {"origin_choice": 2, "cell": {"a": 3.804, "c": 6.266}, "sites": [["Mn", "2c", 0.25, 0.25, 0.3395], ["Cu", "2a", 0.75, 0.25, 0], ["As", "2c", 0.25, 0.25, 0.7376]], "relaxed_in": "r²SCAN", "starting_structure": "a calculated one from the Materials Project"}, "values": {"mean_charges_e": {"Mn": 0.93, "Cu": 0.12, "As": -1.05}, "mean_basin_volumes_Å3": {"Mn": 12.3, "Cu": 11.9, "As": 21.1}}, "ground_state": {"method": "r²SCAN", "program": "our DFT code", "energy_above_hull_meV_per_atom": 54, "magnetic_order": "antiferromagnetic"}, "run_times": {"this_property": ["Our DFT code, r²SCAN single point with Bader charges (6 atoms, 968 k-points, spin-polarised): 68 s on 4 vCPUs (AMD EPYC)."]}}